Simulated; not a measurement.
{"guest": "Zr", "face": "Rh(211)", "about": "Zr in place of Rh, from the face inwards. That bears on whether it gathers at the face of a growing film of Rh, or is buried in it. The face was cut from the crystal with a = 3.81 Å. It has (111) terraces three atoms wide, between (100) steps. In r²SCAN+rVV10 a thinner clean slab has a lower magnetic state, which isn't used.", "method": "Plane-wave PAW DFT in VASP 6.6.1, with its usual datasets at 450 eV. rev-vdW-DF2 made the structures, from the proposals of the learned potential PET-MAD. RPBE, BEEF-vdW and r²SCAN+rVV10 are single points on those, with all lengths scaled to each one's own lattice. The face is an ideal one, in a small cell with no other defect, and energies are electronic unless they say otherwise. The slab is Rh56, 10.0 Å thick with its lowest 16 atoms held, in a cell of 0.71 nm² by 23.6 Å. Its k-mesh is 3×3 for structures and 4×4 shifted for energies, which are extrapolated from a Gaussian smearing of 0.2 eV, and have a dipole correction. The slab's runs have no spin, and each state was tested for a magnet from one start in rev-vdW-DF2. Against rev-vdW-DF2's, lengths are +1.2% in RPBE, +1.2% in BEEF-vdW, -0.3% in r²SCAN+rVV10. The guest is counted from solid Zr, and the atom that it replaces from solid Rh.", "search": "One Rh atom was replaced in each of 4 of its planes. At each site, PET-MAD relaxed 32 starts up to 1.5 Å off the site, and DFT the lowest one or two that stayed within 2.4 Å of it and left the other atoms on theirs. Any structure in which whole planes of the film had slid was set aside, even if lower, since these values are for the unfaulted film. The guest may be lower between the atoms, on top of the face, or where a neighbour has filled the site, none of which is sought here, and nor is any barrier.", "known_errors": ["Our check against measurements, mostly quoted ones, had only lone atoms in pure metals, with no halogen and only two on a lattice site. It added the interstitials' zero-point energies. For the deepest H's energy against the enthalpy of solution in the bulk, in 14 cases (H), rev-vdW-DF2 was off by a mean 0.11 eV (24% of their mean size), and by 21% in the changes between them, which met our mark. The first figure is 42% in RPBE, 52% in BEEF-vdW and 23% in r²SCAN+rVV10. For the face's state against the deepest, beside the enthalpy of segregation, in 15 cases (C, S, Si and H), rev-vdW-DF2 was off by a mean 0.29 eV (23% of their mean size), and by 56% in the changes between them, which missed our mark. The first figure is 25% in RPBE, 25% in BEEF-vdW and 30% in r²SCAN+rVV10. Those on a lattice site were off by 0.70 eV (50%) and 0.75 eV (79%), against measurements that we had marked beforehand as weak.", "In random samples, the differences between a case's states and tops moved by a mean 0.01 eV (1% of their mean size) and at most 0.10 eV, in 174 cases, with two more k-points each way in rev-vdW-DF2. Lone atoms' formation energies then moved by a mean 0.01 eV (1% of their mean size) and at most 0.14 eV, in 171 cases. The Bader charges' grid wasn't tested.", "Our DFT code, a second code with its own datasets, differed on the energies between states and tops by a mean 0.02 eV (1% of their mean size) and at most 0.14 eV, in 122 cases, and in r²SCAN+rVV10 by a mean 0.02 eV (1% of their mean size) and at most 0.15 eV, in 122 cases. It didn't repeat the formation energies.", "On lattice sites, a larger slab moved those differences in rev-vdW-DF2 by a mean 0.11 eV (13% of their mean size) and at most 0.53 eV, in 18 cases, and the formation energies by a mean 0.09 eV (5% of their mean size) and at most 0.59 eV, in 20 cases.", "Between the atoms, a larger slab moved those differences in rev-vdW-DF2 by a mean 0.08 eV (4% of their mean size) and at most 0.37 eV, in 9 cases, and the formation energies by a mean 0.05 eV (4% of their mean size) and at most 0.20 eV, in 9 cases.", "With three times the starts, on the same potential, 1 of 119 states and 1 of 15 tops were new or over 0.05 eV lower."], "sites": [{"site_under_the_outermost_atoms_Å": 0.0, "the_guest_lies": "in the site", "formation_energy_eV": {"rev-vdW-DF2": -2.6, "RPBE": -2.33, "BEEF-vdW": -2.35, "r²SCAN+rVV10": -2.75, "range": "0.42 eV, 17% of their mean size", "signs": "agree"}, "energy_over_that_at_4.5_Å_eV": {"rev-vdW-DF2": -0.65, "RPBE": -0.4, "BEEF-vdW": -0.32, "r²SCAN+rVV10": -0.71, "range": "0.39 eV, 75% of their mean size", "signs": "agree"}, "in_rev-vdW-DF2": {"move_off_the_site_Å": 0.22, "height_over_the_clean_face's_outermost_atoms_Å": 0.15, "nearest_neighbours_Å": {"Rh": [2.6, 2.7, 2.7, 2.75, 2.75, 2.82, 2.82]}, "bader_charge_e": 1.44, "largest_move_of_a_film_atom_Å": 0.06, "it_and_its_neighbours_Å": "Zr 0.00 0.00 0.15; Rh 1.63 -1.33 -1.38; Rh -0.93 -0.96 -2.19; Rh 0.76 1.11 -2.19; Rh -1.88 -2.01 0.03; Rh 1.59 2.24 0.03; Rh -2.65 0.44 -0.71; Rh -0.96 2.51 -0.71"}}, {"site_under_the_outermost_atoms_Å": 0.7, "the_guest_lies": "in the site", "formation_energy_eV": {"rev-vdW-DF2": -2.78, "RPBE": -2.58, "BEEF-vdW": -2.62, "r²SCAN+rVV10": -2.95, "range": "0.37 eV, 14% of their mean size", "signs": "agree"}, "energy_over_that_at_4.5_Å_eV": {"rev-vdW-DF2": -0.82, "RPBE": -0.65, "BEEF-vdW": -0.59, "r²SCAN+rVV10": -0.91, "range": "0.32 eV, 43% of their mean size", "signs": "agree"}, "in_rev-vdW-DF2": {"move_off_the_site_Å": 0.25, "height_over_the_clean_face's_outermost_atoms_Å": -0.47, "nearest_neighbours_Å": {"Rh": [2.65, 2.65, 2.75, 2.75, 2.77, 2.77, 2.82, 2.82, 2.82]}, "bader_charge_e": 1.54, "largest_move_of_a_film_atom_Å": 0.08, "it_and_its_neighbours_Å": "Zr 0.00 0.00 -0.47; Rh 0.84 -2.46 0.05; Rh 2.58 -0.33 0.05; Rh 1.75 2.11 -0.70; Rh -1.71 -2.14 -0.70; Rh -0.86 2.45 -1.42; Rh -2.57 0.35 -1.42; Rh 1.72 -1.40 -2.21; Rh 0.84 1.04 -2.95; Rh -0.85 -1.03 -2.95"}}, {"site_under_the_outermost_atoms_Å": 2.2, "the_guest_lies": "in the site", "formation_energy_eV": {"rev-vdW-DF2": -2.52, "RPBE": -2.48, "BEEF-vdW": -2.57, "r²SCAN+rVV10": -2.66, "range": "0.18 eV, 7% of their mean size", "signs": "agree"}, "energy_over_that_at_4.5_Å_eV": {"rev-vdW-DF2": -0.56, "RPBE": -0.55, "BEEF-vdW": -0.54, "r²SCAN+rVV10": -0.62, "range": "0.08 eV, 14% of their mean size", "signs": "agree"}, "in_rev-vdW-DF2": {"move_off_the_site_Å": 0.11, "height_over_the_clean_face's_outermost_atoms_Å": -2.13, "nearest_neighbours_Å": {"Rh": [2.62, 2.62, 2.68, 2.71, 2.71, 2.74, 2.74, 2.75, 2.77, 2.77, 2.79, 2.79]}, "bader_charge_e": 1.59, "largest_move_of_a_film_atom_Å": 0.11, "it_and_its_neighbours_Å": "Zr 0.00 0.00 -2.13; Rh 0.87 1.08 0.09; Rh -0.88 -1.07 0.09; Rh -1.72 1.40 -0.63; Rh 1.74 2.08 -2.21; Rh -1.69 -2.12 -2.21; Rh -0.86 2.45 -2.99; Rh -2.58 0.35 -2.99; Rh 1.72 -1.41 -3.74; Rh 2.63 -0.37 -1.36; Rh 0.89 -2.50 -1.36; Rh 0.87 1.05 -4.56; Rh -0.85 -1.06 -4.56"}}, {"site_under_the_outermost_atoms_Å": 4.5, "the_guest_lies": "in the site", "formation_energy_eV": {"rev-vdW-DF2": -1.96, "RPBE": -1.93, "BEEF-vdW": -2.03, "r²SCAN+rVV10": -2.04, "range": "0.11 eV, 6% of their mean size", "signs": "agree"}, "in_rev-vdW-DF2": {"move_off_the_site_Å": 0.03, "height_over_the_clean_face's_outermost_atoms_Å": -4.52, "nearest_neighbours_Å": {"Rh": [2.72, 2.72, 2.72, 2.72, 2.72, 2.72, 2.72, 2.72, 2.73, 2.73, 2.73, 2.73]}, "bader_charge_e": 1.56, "largest_move_of_a_film_atom_Å": 0.09, "it_and_its_neighbours_Å": "Zr 0.00 0.00 -4.52; Rh -2.58 0.35 -5.30; Rh -0.85 2.46 -5.30; Rh -0.84 -1.06 -6.88; Rh 0.87 1.03 -6.88; Rh 1.73 -1.41 -6.07; Rh -0.83 -1.06 -2.15; Rh 0.87 1.02 -2.15; Rh -1.72 1.41 -2.95; Rh 0.86 -2.46 -3.72; Rh 2.58 -0.36 -3.72; Rh -1.72 -2.12 -4.52; Rh 1.74 2.11 -4.52"}}], "run_times": ["rev-vdW-DF2 single points on a crystal at several volumes in VASP, 2 runs (1 to 2 atoms): 289 to 361 s each on 16 vCPUs (AMD EPYC, Intel Xeon).", "RPBE single points on a crystal at several volumes in VASP, 2 runs (1 to 2 atoms): 28 to 52 s each on 16 vCPUs (Intel Xeon).", "BEEF-vdW single points on a crystal at several volumes in VASP, 2 runs (1 to 2 atoms): 242 to 356 s each on 16 vCPUs (Intel Xeon).", "r²SCAN+rVV10 single points on a crystal at several volumes in VASP, 2 runs (1 to 2 atoms): 82 to 272 s each on 16 vCPUs (AMD EPYC).", "a search with the learned potential PET-MAD, 5 runs (56 atoms): 55 to 77 s each on 16 vCPUs (AMD EPYC, Intel Xeon).", "rev-vdW-DF2 relaxation of a slab in VASP, with the learned potential PET-MAD choosing the steps, 6 runs (56 atoms): 927 to 1,644 s each on 16 vCPUs (AMD EPYC, Intel Xeon).", "rev-vdW-DF2 single point on a slab in VASP, with Bader's charges by critic2, 5 runs (56 atoms): 820 to 1,273 s each on 16 vCPUs (AMD EPYC, Intel Xeon).", "RPBE, BEEF-vdW and r²SCAN+rVV10 single points on a slab in VASP, 5 runs (56 atoms): 3,254 to 5,320 s each on 16 vCPUs (AMD EPYC, Intel Xeon).", "rev-vdW-DF2 test for spin in VASP, 5 runs (56 atoms): 3,945 to 16,754 s each on 16 vCPUs (AMD EPYC, Intel Xeon)."]}